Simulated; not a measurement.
{"formula": "SrZrO3", "space_group": "I4/mcm", "property": "point defect", "of": {"defect": "Li on Sr's site"}, "method": {"name": "HSE06 supercell at one k-point, with the atoms held where r²SCAN left them after a search in PBEsol, and corrected for its size", "program": "VASP 6.6.1, with our DFT code for the band gap and the permittivities, and pydefect 0.10.1 for the correction", "known_error": "Only two deep acceptors' levels were checked, which were 0.06 and 0.13 eV deeper than measured; it binds localised holes less deeply than our study in r²SCAN, by up to 2 eV in the widest gaps."}, "notes": ["Charges from +3 to −1 were calculated, in a supercell of 60 atoms whose images lie 10.0 Å apart. There, at one mean-value k-point, away from Γ, VASP relaxed 13 defect structures with PBEsol, and then, with r²SCAN, the best at each charge that the defect held. A relaxation stops, often at its first step in the second functional, once it is predicted to gain under 4 meV more in the first or 8 meV in the second, and that gain is counted. One that runs out of steps may have up to 50 meV left. The size correction (after Kumagai and Oba) uses a static permittivity of 30 to 52 by axis.", "The remaining notes are on the crystal's structure and ground state.", "A real form can lie above another if it is made at high pressure or temperature. DFT can also misrank two forms, as r²SCAN puts rutile above anatase, and hcp Co above bcc.", "The gap in r²SCAN is typically 20 to 30% too narrow, by our tests."], "caution": "Some of these results are doubtful; see the notes after them.", "values": {"host_band_gap_eV": 5.22, "stable_charges": [1, -1], "further_charges_may_be_stable": true, "transition_levels": [{"charges": "+1/-1", "above_valence_band_eV": 0.95, "below_conduction_band_eV": 4.28}]}, "structure": {"cell": {"a": 5.771, "c": 8.358}, "sites": [["Sr", "4b", 0, 0.5, 0.25], ["Zr", "4c", 0, 0, 0], ["O", "4a", 0, 0, 0.25], ["O", "8h", 0.192, 0.692, 0]], "relaxed_in": "r²SCAN", "starting_structure": "a calculated one from the Materials Project"}, "ground_state": {"method": "r²SCAN", "program": "our DFT code", "energy_above_hull_meV_per_atom": 10, "magnetic_order": "none"}, "notes_on_the_results": {"notes": ["The perfect crystal gains by a distortion that a defect or a carrier set off in another calculation, so it is probably unstable at 0 K, and these numbers are for the undistorted form.", "VASP then ran HSE06 on four of the defect's structures and on the perfect cell, with the atoms held. Those are the states that were stable in r²SCAN or might become so, and the hybrid hasn't tested any other charge. The valence-band top is the perfect cell's highest level, moved by r²SCAN's step from its k-point to the true top, and the gap of 5.2 eV is HSE06's by our DFT code.", "A charge of +2 isn't counted, since in r²SCAN the last carrier at +2 lies on the host, and is repelled by the defect.", "As the Fermi level rises through the gap, the defect's charge seems to go from +2 to +1, then −1. (+2/+1) isn't settled, and came out 0.65 eV above the valence-band top and 4.57 eV below the conduction-band bottom. (+1/−1) lies 0.95 eV above the valence-band top and 4.28 eV below the conduction-band bottom. It takes more than one electron at once (negative U), and there the charge 0 lies 0.14 eV higher.", "Counting from the valence-band top, the study from r²SCAN's energies, in the same gap, has (+2/+1) at 0.69 eV; (+1/0) unsettled at 0.69 eV; (0/−1) at 1.03 eV. That study's energy at a charge of 0 isn't plain r²SCAN's, whose self-interaction tends to spread a carrier. The trapped hole's energy is taken from its orbital, as calculated in the same structure without that carrier. Not all of that study's levels are settled.", "At a charge of −1, it has 5 O at 1.92 to 2.95 Å, where Sr had 8 O at 2.61 to 2.89 Å (of which 4 O are now 3.42 to 3.85 Å away), and lies 1.0 Å off the site. At a charge of +1, it has 5 O at 2.00 to 3.03 Å, where Sr had 8 O at 2.61 to 2.89 Å (of which 3 O are now 3.17 to 3.90 Å away), and lies 0.9 Å off the site, and one O atom has moved 1.6 Å off its site. At a charge of +2, with one unpaired electron and 88% of the atoms' spin on two O, it has 5 O at 1.93 to 2.85 Å, where Sr had 8 O at 2.61 to 2.89 Å (of which 3 O are now 3.29 to 3.78 Å away), and lies 1.0 Å off the site, and one O atom has moved 1.6 Å towards the defect's site.", "At a charge of +2, HSE06 leaves a force of 1.1 eV/Å, net of any in the perfect cell, on an atom, so that state might gain up to some tenths of an eV by relaxing. With self-interaction taken out, the study in r²SCAN traps a hole 1.03 eV from the valence-band top, at a charge of 0. Methods can differ by half an eV or more on such a carrier, even on one structure.", "Places off the site weren't searched at a charge of −1, and so small an ion may lie lower at one. This Li has no valence electron left to give once the defect's charge is −1, so at +1 the further holes are on the host's atoms, some of which may have formed a new bond. Only the nearest neighbours are listed, so longer bonds may be left out.", "HSE06 often makes so wide a gap too narrow, by a few tenths of an eV or, in the widest, by over 2 eV, so levels may lie further from one edge or both than is given, and one just inside the true gap may be missed.", "The remaining notes are on the crystal's structure and ground state.", "The crystal lies 10 meV per atom above another structure of this formula, a measured one (COD 1528398) in space group Pnma."]}, "run_times": {"this_property": ["Our DFT code, r²SCAN single point (10 atoms, 75 k-points): 4 s on 4 vCPUs (AMD EPYC).", "Our DFT code, HSE06 single point with band energies (10 atoms, 75 k-points, bands at 3 k-points): 31 s on 16 vCPUs (AMD EPYC).", "Our DFT code, r²SCAN single point with band energies (10 atoms, 5×5×5 k-mesh, bands at 4 k-points): 5 s on 4 vCPUs (AMD EPYC).", "Our DFT code, r²SCAN DFPT Γ-point phonons, permittivity and Born charges with their ground state (10 atoms, 75 k-points, further k-points of its own for the field's response): 15 s on 16 vCPUs (AMD EPYC).", "pydefect, finite-size charge corrections, 27 runs: 2 to 3 s each on 4 vCPUs (AMD EPYC), summing to 58 s.", "Its runs, timed or not, include those on the perfect crystal, and the semilocal search for the defect's structures."]}}